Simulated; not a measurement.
{"formula": "Na3UGe2Te6", "space_group": "C2/m", "property": "electric field gradients and quadrupole couplings", "method": {"name": "r²SCAN+rVV10", "program": "dft", "known_error": "In our tests on 74 crystals, none a known magnet or with a U, 83 quadrupole couplings lay typically 10% from the measured ones, but small ones can be far off, and in four salts with nearly degenerate d orbitals Fe's Mössbauer splittings were mostly 1.6 to 3 times too large."}, "notes": ["The gradients are for atoms at rest. Vzz is the tensor's principal value of largest size. A coupling is the size of eQVzz/h, for the isotope's tabulated quadrupole moment Q (Stone, IAEA, INDC(NDS)-0833, 2021). A site's number counts its element's sites in the structure's order.", "Spin–orbit coupling is left out, which can move the gradients at and beside U and Te. In our tests it moved some heavy elements' by next to nothing, and Bi's in Bi₂Se₃ by over half.", "The gradients are those of the magnetic state, whose order, uneven filling of the orbitals or slight distortion can give a site a gradient or an asymmetry that the structure's symmetry forbids. Where it makes a site's atoms differ, the largest is given. An NQR line leaves out the hyperfine field of that order, which would split it.", "The remaining notes are on the crystal's structure and ground state.", "A partly filled 5f shell has several states in r²SCAN, and a calculation can end in one that is up to 0.1 eV per atom above the lowest, with another gap and another ranking of the magnetic orders.", "The ground state's moments on uranium are the spins alone, without the orbital moments that spin–orbit coupling brings. The real moments on uranium, and their order, may be quite different, or they may vanish.", "With moments on an open 5f shell, the gap in r²SCAN+rVV10 was typically one to two thirds of HSE06's in our tests, both without spin–orbit coupling, which may narrow them.", "r²SCAN+rVV10 can choose the wrong magnetic order, or give one to a crystal that really has none."], "caution": "The crystal's structure or ground state is in some doubt; see the notes after the results.", "structure": {"cell": {"a": 7.547, "b": 13.076, "c": 7.686, "beta": 109.07}, "sites": [["Na", "2a", 0, 0, 0], ["Na", "4g", 0, 0.3318, 0], ["U", "2d", 0, 0.5, 0.5], ["Ge", "4h", 0, 0.1663, 0.5], ["Te", "4i", 0.2421, 0, 0.7241], ["Te", "8j", 0.241, 0.3337, 0.7243]], "relaxed_in": "r²SCAN+rVV10", "starting_structure": "a calculated one from the Alexandria database"}, "values": {"sites": {"Na1": {"Vzz_1e21_V_per_m2": -0.18, "asymmetry": 0.31, "Vzz_axis": "at 44° to its shortest bond (to Te)", "isotope": "23Na", "quadrupole_coupling_size_MHz": 0.453, "highest_NQR_line_MHz": 0.23}, "Na2": {"Vzz_1e21_V_per_m2": -0.16, "asymmetry": 0.09, "Vzz_axis": "at 40° to its shortest bond (to Te)", "isotope": "23Na", "quadrupole_coupling_size_MHz": 0.403, "highest_NQR_line_MHz": 0.202}, "U": {"Vzz_1e21_V_per_m2": null}, "Ge": {"Vzz_1e21_V_per_m2": -1.39, "asymmetry": 0.03, "isotope": "73Ge", "quadrupole_coupling_size_MHz": 6.59, "highest_NQR_line_MHz": 1.1}, "Te1": {"Vzz_1e21_V_per_m2": -15.3, "asymmetry": 0.08}, "Te2": {"Vzz_1e21_V_per_m2": -14.7, "asymmetry": 0.08}}}, "ground_state": {"method": "r²SCAN+rVV10", "program": "dft", "energy_above_hull_meV_per_atom": 47, "magnetic_order": "antiferromagnetic"}, "notes_on_the_results": {"notes": ["In 10²¹ V/m², Vzz comes out as +9.44 (asymmetry 0.03) at U. That isn't given as a value, since the f shell may be partly filled, and this calculation can't be relied on for which of its orbitals are filled.", "The remaining notes are on the crystal's structure and ground state.", "The ground state's band edges weren't searched for again with spin–orbit coupling, so its gap with that may be too wide."]}, "run_times": {"this_property": ["r²SCAN+rVV10 single point with electric field gradients (24 atoms, 75 k-points, spin-polarised): 3.1 min on 16 vCPUs (Intel Xeon)."]}}